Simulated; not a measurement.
{"formula": "Y2TeO6", "space_group": "P2_12_12_1", "property": "electronic permittivity and Born charges", "method": {"name": "HSE06 perturbation theory, with the ions held, on the structure from r²SCAN", "program": "dft", "known_error": "In our tests of HSE06 on 19 crystals without moments, the electronic permittivity was typically 2% from the measured one, and at worst 35% too low."}, "notes": ["Those differ slightly, which adds to the error of any difference between the runs, and can by itself fail a check.", "The indices and the reflectance, at normal incidence, hold well below the gap and above the vibrations, and the polarisability is by Clausius and Mossotti's relation. A single permittivity is a mean over directions, and the single index and the reflectance follow from the mean electronic permittivity. The principal indices are listed lowest first, and the birefringence is their spread.", "Tensors have x along a and y in the plane of a and b, and a Born tensor is that of the atom at its site's listed position, with a row for each direction of the field. An element's sites are numbered in the structure's order.", "The structure's stability wasn't tested in HSE06.", "The values leave out spin–orbit coupling.", "The remaining notes are on the crystal's structure and ground state.", "The gap in r²SCAN is typically 20 to 30% too narrow, by our tests."], "caution": "Some of these results are doubtful; see the notes after them.", "structure": {"cell": {"a": 5.264, "b": 9.074, "c": 9.944}, "sites": [["Y", "4a", 0.02, 0.1037, 0.4619], ["Y", "4a", 0.0381, 0.2173, 0.8649], ["Te", "4a", 0.0386, 0.4949, 0.352], ["O", "4a", 0.0858, 0.8452, 0.0289], ["O", "4a", 0.1676, 0.9482, 0.2985], ["O", "4a", 0.1824, 0.6402, 0.8214], ["O", "4a", 0.1874, 0.6402, 0.2386], ["O", "4a", 0.2321, 0.1139, 0.0701], ["O", "4a", 0.2428, 0.5853, 0.4944]], "relaxed_in": "r²SCAN", "starting_structure": "a measured one from the Crystallography Open Database"}, "values": {"electronic_permittivity": 3.57, "refractive_index": 1.89, "principal_refractive_indices": [1.88, 1.893, 1.894], "birefringence": 0.014, "reflectance_below_the_gap": 0.095, "electronic_polarisability_Å3_per_formula_unit": 13.1, "electronic_permittivity_tensor": [[3.59, 0, 0], [0, 3.53, 0], [0, 0, 3.58]], "born_charges_e": [{"site": "Y1", "mean": 3.74, "tensor": [[3.65, 0.07, 0.06], [-0.02, 3.72, 0.07], [0.22, -0.02, 3.83]]}, {"site": "Y2", "mean": 3.99, "tensor": [[4.18, -0.07, -0.12], [0.09, 4.01, 0.15], [-0.28, 0.18, 3.78]]}, {"site": "Te", "mean": 4.99, "tensor": [[5.13, -0.09, -0.15], [-0.05, 4.88, -0.01], [-0.03, 0.19, 4.97]]}, {"site": "O1", "mean": -2.14, "tensor": [[-2.23, -0.03, 0.51], [-0.03, -2.58, -0.35], [0.52, -0.27, -1.6]]}, {"site": "O2", "mean": -2.13, "tensor": [[-2.04, 0.64, -0.4], [0.67, -1.89, 0.05], [-0.52, 0.08, -2.45]]}, {"site": "O3", "mean": -2.12, "tensor": [[-2.28, 0.54, -0.36], [0.53, -1.85, 0.35], [-0.21, 0.33, -2.24]]}, {"site": "O4", "mean": -2.0, "tensor": [[-1.76, -0.51, -0.33], [-0.6, -1.95, 0.09], [-0.35, 0.07, -2.3]]}, {"site": "O5", "mean": -2.18, "tensor": [[-2.42, -0.55, 0.13], [-0.56, -2.21, 0.11], [0.11, 0.2, -1.9]]}, {"site": "O6", "mean": -2.15, "tensor": [[-2.23, 0.11, -0.16], [0.2, -2.14, -0.21], [-0.11, -0.22, -2.08]]}]}, "ground_state": {"method": "r²SCAN", "program": "dft", "energy_above_hull_meV_per_atom": 0, "magnetic_order": "none"}, "notes_on_the_results": {"notes": ["The field's k-mesh was a little too coarse. So HSE06's response is corrected by two thirds of the change that r²SCAN shows from that mesh to a converged one, since HSE06's electronic permittivity changed by about that share in our tests. Uncorrected, the mean electronic permittivity is 3.55.", "The remaining notes are on the crystal's structure and ground state.", "Learned potentials relaxed some other structures of this formula and put them higher, and DFT didn't calculate them, so one may still be lower."]}, "run_times": {"this_property": ["HSE06 single point (36 atoms, 8 k-points): 37 s on 16 vCPUs (AMD EPYC).", "HSE06 DFPT permittivity and Born charges with their ground state (36 atoms, 8 k-points): 22 min on 16 vCPUs (AMD EPYC).", "r²SCAN DFPT permittivity and Born charges with their ground state (36 atoms, 8 k-points): 2.1 min on 16 vCPUs (AMD EPYC).", "r²SCAN DFPT permittivity and Born charges with their ground state (36 atoms, 24 k-points, further k-points of its own for the field's response): 56 s on 16 vCPUs (AMD EPYC).", "Together these used 6.8 vCPU-hours."]}}